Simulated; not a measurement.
{"material": "amorphous Si₈₃Zr₁₇ oxynitride with 70% N", "family": "silicate glasses and oxynitrides", "design": {"base": "Si", "second": "Zr", "second_percent": 17, "third": null, "third_percent": 0, "fourth": null, "fourth_percent": 0, "nitrogen": 70}, "nominal_atomic_percent": {"N": 41.79, "O": 17.91, "Si": 33.45, "Zr": 6.85}, "method": "The learned potential PET-MAD-S 1.6 cooled 6 melts of about 100 atoms (starting temperature 3800 to 4200 K) at 83 to 92 K/ps, with its pressure corrected to DFT's, to 45% of their starting temperature, and then to 300 K in a few ps. r²SCAN+rVV10 then relaxed each glass's atoms and volume at 0 K. Springs kept the hot anions from pairing. So fast a quench leaves more disorder than a real glass has, and the composition may really crystallise or unmix. VASP then calculated the cells in r²SCAN+rVV10 at one k-point, without spin. A cell counts as relaxed if no force is over 0.15 eV/Å. A learned potential proposes how the ions follow a strain or a field, and directions in which it slides are pinned. That can leave one cell's modulus a fifth too high. The moduli are Voigt's averages, an upper bound. Neighbours are counted within 1.32 times the cation's usual distance to its three nearest anions, and their means are over the cations. The mean bond length averages each kind of bond's median. The formation energy is from the elements' crystals and molecules, whose runs had their own cutoff and k-meshes, with no correction. The electrons' responses are plain r²SCAN's. The spectrum is of independent electrons on a finer mesh, with the empty bands raised by HSE06's shift. Tauc's line is fitted where α is 30,000 to 200,000 per cm, and no gap is given where it ends well below the cells' lowest transitions. The index is at 633 nm, from ε∞ in a finite field, with that spectrum's dispersion.", "check_against_measurements": {"summary": "Against measurements on dense films and bulk glasses of oxides and oxynitrides, this method's mean error, and its root-mean-square error in a change, were: density 1% low and 5% (45 cases); Young's modulus 18% low and 21% (29 cases); index 1% high and 3% (34 cases); dielectric constant κ 3% low and 37% (76 cases); Tauc gap 13% low and 23% (31 cases, and 1 with no value). Over amorphous materials of all sorts, they were 1% high and 2% for 50 bond lengths, and 1% high and 13% for 53 coordination numbers. No formation energy or thermal conductivity was compared.", "properties": {"density": {"bar": "met", "least_change_taken_as_resolved": "12%"}, "Young's modulus": {"bar": "missed, with an error in a change of 21% (23% among films), against a bar of 11% and 64% for predicting no change", "least_change_taken_as_resolved": "26%"}, "refractive index": {"bar": "missed, with an error in a change of 4.1% among films, against a bar of 3.5% and 19% for predicting no change", "least_change_taken_as_resolved": "7%"}, "dielectric constant κ": {"bar": "missed, with an error in a change of 37% (45% among films), against a bar of 15% and 90% for predicting no change", "least_change_taken_as_resolved": "45%"}, "Tauc gap": {"bar": "missed, with an error in a change of 23%, against a bar of 9% and 39% for predicting no change", "least_change_taken_as_resolved": "26%"}, "mean bond length": {"bar": "missed, with an error in a change of 2.7% among films, against a bar of 2% and 22% for predicting no change", "least_change_taken_as_resolved": "4%"}, "mean coordination number": {"bar": "missed, with an error in a change of 13% (15% among films), against a bar of 10% and 69% for predicting no change", "least_change_taken_as_resolved": "17%"}}}, "density_g_per_cm3": {"mean": 3.455, "standard_error": 0.045, "cells": 6}, "youngs_modulus_gpa": {"mean": 190.329, "standard_error": 4.684, "cells": 6}, "refractive_index": {"mean": 2.07, "standard_error": 0.014, "cells": 4}, "static_dielectric_constant": {"mean": 10.803, "standard_error": 0.423, "cells": 4}, "tauc_gap_ev": {"mean": 3.513, "standard_error": 0.055, "cells": 4}, "mean_coordination": {"mean": 4.324, "standard_error": 0.016, "cells": 6}, "mean_bond_length_angstrom": {"mean": 1.823, "standard_error": 0.004, "cells": 6}, "formation_energy_ev_per_atom": {"mean": -1.672, "standard_error": 0.006, "cells": 6}, "reuss_lower_bound_on_youngs_modulus_gpa": 182.376, "neighbours": {"N": {"Si": {"number": 2.488, "median_distance_angstrom": 1.737}, "Zr": {"number": 0.656, "median_distance_angstrom": 2.207}}, "O": {"Si": {"number": 1.72, "median_distance_angstrom": 1.641}, "Zr": {"number": 0.673, "median_distance_angstrom": 2.163}}, "Si": {"N": {"number": 3.11, "median_distance_angstrom": 1.737}, "O": {"number": 0.92, "median_distance_angstrom": 1.641}}, "Zr": {"N": {"number": 4.0, "median_distance_angstrom": 2.207}, "O": {"number": 1.756, "median_distance_angstrom": 2.163}}}, "spectrum": {"note": "Near and below the gap it includes the defect states that so fast a quench leaves.", "photon_energy_ev": [2.5, 3.0, 3.5, 4.0, 4.5, 5.0, 5.5, 6.0, 6.5], "epsilon_2": [0.0, 0.0, 0.017, 0.15, 0.657, 1.303, 1.722, 2.064, 2.254]}, "notes_on_the_results": {"remarks": ["HSE06's highest filled and lowest empty levels at Γ, which may be a defect's, lie 3.57, 3.44, 3.67, 3.24 eV apart in the cells. It puts the six levels on each side of the gap 0.96 eV further apart, on average, than r²SCAN does.", "Tauc's line is fitted to the cells' mean r²SCAN spectrum of independent electrons, raised by that much, where α is 30,000 to 200,000 cm⁻¹. α first reaches 10,000 cm⁻¹ at 3.95 eV and 100,000 cm⁻¹ at 4.80 eV.", "The cells' own indices are 2.102, 2.049, 2.045, 2.082, and those cells' mean density is 3.480 g/cm³."]}, "run_times": ["melt and quench on the learned potential PET-MAD-S 1.6 (with VASP's single points, to correct its pressure), 6 runs (97 to 102 atoms): 4,944 to 6,184 s each on 4 vCPUs (AMD EPYC, Intel Xeon).", "r²SCAN+rVV10 relaxation in VASP, 6 runs (97 to 102 atoms): 175 to 527 s each on 16 vCPUs (AMD EPYC, Intel Xeon).", "r²SCAN response to a field in VASP, 4 runs (99 to 102 atoms): 583 to 1,574 s each on 16 vCPUs (AMD EPYC, Intel Xeon).", "r²SCAN+rVV10 force constants in VASP, 4 runs (99 to 102 atoms): 322 to 753 s each on 16 vCPUs (AMD EPYC, Intel Xeon).", "r²SCAN+rVV10 elastic constants in VASP, 6 runs (97 to 102 atoms): 554 to 881 s each on 16 vCPUs (AMD EPYC, Intel Xeon).", "HSE06 levels in VASP, 4 runs (99 to 102 atoms): 94 to 235 s each on 16 vCPUs (AMD EPYC, Intel Xeon).", "r²SCAN optical spectrum in VASP, 4 runs (99 to 102 atoms): 402 to 734 s each on 16 vCPUs (Intel Xeon)."]}